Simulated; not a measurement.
{"formula": "In7Sn2Bi3", "space_group": "P2/m", "property": "Bader charges", "method": {"name": "r²SCAN+rVV10, with Bader's analysis of the density", "program": "our DFT code", "known_error": "In our tests on over 100 crystals, our DFT code's and VASP's mean charges of an element differed by 0.01 e in the median, and by about 0.3 e at most, in perchlorates, where our DFT code's match a calculation with all the electrons."}, "notes": ["Sites are numbered by element in the order of the structure's list, and are given only where an element's atoms differ by 0.05 e or more.", "A Bader charge is not an oxidation state: in a salt it's usually smaller, and in an alloy it also counts how the atoms share the space.", "Our own script averages the atoms' charges, and gives any maximum of the density on a bond between two like atoms of a non-metal or metalloid to those atoms.", "Electrons between the atoms, as in an electride, count as an atom's unless the density has a maximum there.", "The values leave out spin–orbit coupling."], "caution": "The crystal's structure or ground state is in some doubt; see the notes after the results.", "values": {"mean_charges_e": {"In": 0.09, "Sn": -0.08, "Bi": -0.16}, "charges_of_unlike_sites_e": {"Bi1": -0.21, "Bi2": -0.13}, "mean_basin_volumes_Å3": {"In": 26.3, "Sn": 28.7, "Bi": 31.3}}, "structure": {"cell": {"a": 6.405, "b": 3.225, "c": 16.255, "beta": 93.05}, "sites": [["In", "1a", 0, 0, 0], ["In", "2m", 0.2331, 0, 0.8333], ["In", "2n", 0.2311, 0.5, 0.1626], ["In", "2n", 0.2589, 0.5, 0.5103], ["Sn", "2n", -0.011, 0.5, 0.6658], ["Bi", "1e", 0.5, 0.5, 0], ["Bi", "2m", 0.4834, 0, 0.322]], "relaxed_in": "r²SCAN+rVV10", "starting_structure": "a calculated one from the Alexandria database"}, "ground_state": {"method": "r²SCAN+rVV10", "program": "our DFT code", "energy_above_hull_meV_per_atom": 101, "magnetic_order": "none"}, "notes_on_the_results": {"notes": ["The remaining notes are on the crystal's structure and ground state.", "The crystal's relaxation moved far from the starting structure."]}, "run_times": {"this_property": ["Our DFT code, r²SCAN+rVV10 single point with Bader charges (12 atoms, 264 k-points): 21 s on 16 vCPUs (AMD EPYC)."]}}